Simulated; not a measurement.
{"formula": "Co4Ir", "space_group": "Imma", "property": "magnetic ground state among collinear orders", "method": {"name": "r²SCAN", "program": "dft", "known_error": "On metals of V to Ni other than oxides and halides in our tests, it told rightly whether a magnet has a net moment or is an antiferromagnet in 82 of 96, made strong magnets' net moments 14% too large on average, and gave moments to 13 of 22 that have no magnetic order. Its competing phases and elements may have used any of our builds. Put on one zero, their energies agreed within 0.13 meV per atom in nine of ten, but about one magnetic run in fifty ended in another state."}, "notes": ["The moments are spins alone, and a site's is that within a sphere whose radius is about 0.4 of its atom's shortest bond.", "A label such as Co1 counts that element's sites, in the structure's order.", "The values with spin–orbit coupling rest on a further run, with no atom moved and the spins started along c. All the others leave it out.", "Moments that are too large can reverse the polarisation's sign, as they do in iron.", "Another structure of this formula, one from Alexandria in space group I4/m, lies 20 meV per atom below the crystal.", "r²SCAN puts the magnetic metals Cr, Fe and Co too low in energy beside many of their compounds, so one that has been made can seem unstable, most of all where that element is among its competing phases.", "In our tests r²SCAN made most magnetic metals' net moments too large, a few by over half. A weak moment can be several times too large, and even a large one may not be real.", "The magnetic orders were compared without spin–orbit coupling, which is strong on Ir, and can change which is lowest."], "caution": "Some of these results are doubtful; see the notes after them.", "structure": {"cell": {"a": 3.903, "b": 5.026, "c": 11.896}, "sites": [["Co", "4a", 0, 0, 0], ["Co", "4e", 0, 0.25, 0.3885], ["Co", "8h", 0, 0.0083, 0.2006], ["Ir", "4e", 0, 0.25, 0.6032]], "relaxed_in": "r²SCAN", "starting_structure": "a calculated one from the Alexandria database"}, "values": {"magnetic_order": "ferromagnetic", "kind_of_order_is_decided_in_this_method": true, "net_moment_μB_per_formula_unit": 8.38, "magnetisation_T": 1.67, "site_moments_μB": {"Co1": 2.08, "Co2": 2.02, "Co3": 2.02, "Ir": 0.75}, "spin_polarisation_at_fermi_level_percent": -64, "with_spin_orbit": {"sizes_of_spin_moments_μB": {"Co": 2.03, "Ir": 0.73}, "net_spin_moment_μB_per_formula_unit": 8.33}, "without_it_on_the_same_k_points": {"sizes_of_spin_moments_μB": {"Co": 2.03, "Ir": 0.75}, "net_spin_moment_μB_per_formula_unit": 8.38}, "list_of_orders": [{"order": "parallel spins", "energy_meV_per_magnetic_atom": 0}, {"order": "spins opposed in none of the Co3–Co3 pairs at 2.28 Å, all of the Co1–Co3 pairs at 2.39 Å, none of the Co3–Co3 pairs at 2.43 Å, none of the Co2–Ir pairs at 2.51 Å and none of the Co2–Co3 pairs at 2.54 Å (0.4 μB on Ir)", "energy_meV_per_magnetic_atom": 143}, {"order": "spins opposed in none of the Co3–Co3 pairs at 2.28 Å, none of the Co1–Co3 pairs at 2.39 Å, none of the Co3–Co3 pairs at 2.43 Å, all of the Co2–Ir pairs at 2.51 Å and all of the Co2–Co3 pairs at 2.54 Å (0.5 μB on Ir)", "energy_meV_per_magnetic_atom": 178}, {"order": "spins opposed in all of the Co3–Co3 pairs at 2.28 Å, none of the Co1–Co3 pairs at 2.39 Å, none of the Co3–Co3 pairs at 2.43 Å, none of the Co2–Ir pairs at 2.51 Å and 1/3 of the Co2–Co3 pairs at 2.54 Å (0.6 μB on Ir)", "energy_meV_per_magnetic_atom": 186}]}, "ground_state": {"method": "r²SCAN", "program": "dft", "energy_above_hull_meV_per_atom": 43}, "notes_on_the_results": {"notes": ["By their coarse meshes of k-points, the list's energies can be several meV off.", "The polarisation is averaged over about 0.1 eV, and is negative since it favours the minority spin.", "This is the lowest state found from 28 collinear starts. The list's distances and energies, per Co, are from rougher runs with fewer k-points, on the structure relaxed from parallel spins. With the two compared states relaxed and with the full k-points, the best other state lies 135 meV per Co higher. The list leaves out further states, from +191 up."]}}